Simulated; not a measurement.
{"material": "amorphous Hf₅₈La₂₇Al₁₅ oxide", "family": "amorphous high-κ oxides", "design": {"base": "Hf", "second": "Al", "second_percent": 15, "third": "La", "third_percent": 27, "fourth": null, "fourth_percent": 0, "nitrogen": 0}, "nominal_atomic_percent": {"Al": 5.38, "Hf": 20.79, "La": 9.68, "O": 64.16}, "method": "One cell of this glass, which learned potentials quenched from the melt and DFT then relaxed. One cell's values scatter about the glass's. Springs kept the hot anions from pairing. So fast a quench leaves more disorder than a real glass has, and the composition may really crystallise or unmix. VASP then calculated the cells in r²SCAN+rVV10 at one k-point, without spin. A cell counts as relaxed if no force is over 0.15 eV/Å. A learned potential proposes how the ions follow a strain or a field, and directions in which it slides are pinned. That can leave one cell's modulus a fifth too high. The moduli are Voigt's averages, an upper bound. Neighbours are counted within 1.32 times the cation's usual distance to its three nearest anions, and their means are over the cations. The mean bond length averages each kind of bond's median. The formation energy is from the elements' crystals and molecules, whose runs had their own cutoff and k-meshes, with no correction. The electrons' responses are plain r²SCAN's. The spectrum is of independent electrons on a finer mesh, with the empty bands raised by HSE06's shift. Tauc's line is fitted where α is 30,000 to 200,000 per cm, and no gap is given where it ends well below the cells' lowest transitions. The index is at 633 nm, from ε∞ in a finite field, with that spectrum's dispersion.", "check_against_measurements": {"summary": "Against measurements on dense films and bulk glasses of oxides and oxynitrides, this method's mean error, and its root-mean-square error in a change, were: density 1% low and 5% (45 cases); Young's modulus 18% low and 21% (29 cases); index 1% high and 3% (34 cases); dielectric constant κ 3% low and 37% (76 cases); Tauc gap 13% low and 23% (31 cases, and 1 with no value). Over amorphous materials of all sorts, they were 1% high and 2% for 50 bond lengths, and 1% high and 13% for 53 coordination numbers. No formation energy or thermal conductivity was compared.", "properties": {"density": {"bar": "met", "least_change_taken_as_resolved": "12%"}, "Young's modulus": {"bar": "missed, with an error in a change of 21% (23% among films), against a bar of 11% and 64% for predicting no change", "least_change_taken_as_resolved": "26%"}, "refractive index": {"bar": "missed, with an error in a change of 4.1% among films, against a bar of 3.5% and 19% for predicting no change", "least_change_taken_as_resolved": "7%"}, "dielectric constant κ": {"bar": "missed, with an error in a change of 37% (45% among films), against a bar of 15% and 90% for predicting no change", "least_change_taken_as_resolved": "57%"}, "Tauc gap": {"bar": "missed, with an error in a change of 23%, against a bar of 9% and 39% for predicting no change", "least_change_taken_as_resolved": "26%"}, "mean bond length": {"bar": "missed, with an error in a change of 2.7% among films, against a bar of 2% and 22% for predicting no change", "least_change_taken_as_resolved": "4%"}, "mean coordination number": {"bar": "missed, with an error in a change of 13% (15% among films), against a bar of 10% and 69% for predicting no change", "least_change_taken_as_resolved": "17%"}}}, "atoms_in_the_cell": {"Al": 5, "Hf": 21, "La": 9, "O": 63}, "density_g_per_cm3": 7.615, "youngs_modulus_gpa": 112.7, "mean_coordination": 6.171, "mean_bond_length_angstrom": 2.193, "formation_energy_ev_per_atom": -3.686, "static_dielectric_constant": 17.953, "refractive_index": 1.996, "tauc_gap_ev": 5.723, "bulk_modulus_gpa": 101.321, "shear_modulus_gpa": 42.864, "electronic_dielectric_constant": 3.878, "hse06_gap_between_levels_at_gamma_ev": 5.034, "failures": [], "structure_from_the_learned_potential": {"cubic_cell_side_angstrom": 11.048, "positions_angstrom": {"Al": [[5.431, 7.759, 9.984], [3.403, 5.265, 7.395], [6.307, 5.519, 1.343], [2.428, 9.183, 9.951], [1.782, 2.404, 3.399]], "Hf": [[8.985, 9.87, 6.48], [6.408, 0.897, 5.661], [1.058, 4.101, 9.127], [4.426, 0.092, 0.614], [4.42, 2.046, 8.46], [7.529, 3.929, 5.046], [1.754, 2.527, 6.378], [0.207, 5.049, 5.604], [6.12, 4.332, 9.214], [3.388, 3.849, 0.846], [8.76, 9.707, 3.194], [3.303, 0.373, 4.848], [3.602, 7.626, 1.528], [7.812, 7.927, 0.947], [5.286, 8.955, 3.818], [9.075, 4.908, 10.354], [6.525, 10.486, 9.177], [8.955, 6.503, 3.811], [8.628, 0.409, 0.372], [10.707, 2.726, 0.727], [3.971, 8.632, 6.952]], "La": [[9.835, 1.496, 4.38], [4.226, 4.654, 4.307], [10.965, 7.815, 8.415], [6.69, 2.392, 2.019], [8.906, 2.062, 8.193], [0.371, 6.653, 1.022], [6.932, 7.026, 6.984], [0.865, 8.423, 4.769], [0.907, 10.497, 1.558]], "O": [[4.401, 7.183, 3.321], [8.049, 4.576, 8.575], [2.413, 5.469, 8.78], [3.101, 2.443, 4.798], [4.255, 1.879, 1.334], [10.986, 6.116, 3.856], [4.765, 4.09, 7.544], [3.843, 8.318, 10.586], [7.988, 10.746, 4.85], [4.695, 0.32, 9.529], [4.577, 1.009, 6.647], [8.413, 0.096, 9.462], [5.72, 7.025, 0.678], [10.901, 5.704, 9.617], [4.48, 3.453, 10.152], [1.563, 3.37, 11.022], [0.676, 6.72, 6.466], [8.413, 3.453, 3.42], [6.486, 0.372, 0.362], [9.602, 7.788, 2.398], [5.162, 4.416, 2.026], [10.864, 9.227, 6.549], [9.182, 5.197, 5.546], [0.182, 3.655, 7.254], [0.904, 8.487, 10.53], [8.806, 8.189, 4.881], [2.445, 8.973, 8.207], [9.839, 0.634, 6.679], [8.972, 9.61, 1.053], [7.094, 10.871, 7.26], [5.933, 2.752, 4.457], [8.588, 8.41, 7.811], [2.55, 3.789, 2.672], [5.408, 8.832, 8.384], [7.623, 6.162, 2.283], [2.409, 4.623, 6.021], [3.24, 9.35, 5.139], [6.428, 2.311, 8.651], [8.623, 2.442, 0.557], [2.871, 5.857, 0.898], [5.768, 8.637, 5.725], [5.281, 11.04, 4.21], [1.796, 8.206, 2.225], [8.428, 0.61, 2.519], [6.493, 5.617, 5.033], [2.575, 10.658, 10.956], [6.961, 8.794, 2.757], [6.796, 8.879, 10.439], [1.698, 0.61, 6.016], [7.915, 2.279, 6.066], [4.348, 9.612, 1.988], [8.931, 6.869, 10.775], [10.626, 0.734, 0.158], [2.433, 2.578, 8.286], [0.309, 1.954, 2.448], [7.044, 4.59, 0.033], [0.584, 3.097, 4.721], [10.153, 4.657, 1.053], [2.341, 0.627, 3.144], [5.797, 6.313, 9.031], [10.278, 3.232, 9.76], [10.65, 10.223, 3.685], [4.061, 6.728, 6.687]]}}, "structure_relaxed_by_dft": {"cubic_cell_side_angstrom": 11.023, "positions_angstrom": {"Al": [[5.413, 7.743, 9.975], [3.419, 5.246, 7.362], [6.287, 5.502, 1.318], [2.429, 9.188, 9.927], [1.782, 2.385, 3.377]], "Hf": [[8.95, 9.852, 6.49], [6.397, 0.899, 5.661], [1.065, 4.09, 9.089], [4.405, 0.081, 0.621], [4.414, 2.017, 8.446], [7.525, 3.928, 5.041], [1.757, 2.511, 6.361], [0.222, 5.038, 5.566], [6.104, 4.316, 9.182], [3.37, 3.848, 0.825], [8.716, 9.678, 3.208], [3.303, 0.364, 4.833], [3.571, 7.609, 1.531], [7.793, 7.9, 0.969], [5.245, 8.922, 3.826], [9.06, 4.932, 10.292], [6.508, 10.442, 9.165], [8.818, 6.472, 3.88], [8.602, 0.383, 0.367], [10.667, 2.715, 0.706], [3.979, 8.591, 6.922]], "La": [[9.812, 1.485, 4.376], [4.193, 4.639, 4.258], [10.966, 7.812, 8.419], [6.67, 2.373, 2.009], [8.887, 2.046, 8.184], [0.306, 6.645, 1.078], [6.945, 7.016, 7.001], [0.825, 8.4, 4.765], [0.873, 10.471, 1.552]], "O": [[4.381, 7.135, 3.314], [8.019, 4.606, 8.514], [2.435, 5.447, 8.751], [3.102, 2.426, 4.771], [4.239, 1.874, 1.331], [10.918, 6.107, 3.854], [4.779, 4.071, 7.5], [3.838, 8.333, 10.578], [7.971, 10.75, 4.851], [4.668, 0.302, 9.507], [4.555, 1.002, 6.626], [8.4, 0.067, 9.432], [5.686, 7.008, 0.677], [10.882, 5.697, 9.563], [4.472, 3.434, 10.126], [1.549, 3.355, 10.991], [0.705, 6.706, 6.45], [8.421, 3.436, 3.431], [6.461, 0.353, 0.353], [9.505, 7.759, 2.453], [5.141, 4.4, 1.994], [10.828, 9.216, 6.571], [9.2, 5.146, 5.582], [0.191, 3.631, 7.23], [0.915, 8.488, 10.528], [8.773, 8.201, 4.934], [2.46, 8.953, 8.187], [9.825, 0.645, 6.662], [8.977, 9.581, 1.085], [7.066, 10.845, 7.243], [5.905, 2.816, 4.464], [8.549, 8.408, 7.843], [2.547, 3.784, 2.665], [5.401, 8.797, 8.372], [7.612, 6.133, 2.233], [2.418, 4.606, 5.994], [3.256, 9.303, 5.101], [6.422, 2.291, 8.621], [8.584, 2.415, 0.54], [2.837, 5.846, 0.894], [5.773, 8.65, 5.737], [5.279, 0.005, 4.193], [1.768, 8.195, 2.248], [8.371, 0.606, 2.513], [6.767, 5.78, 4.879], [2.559, 10.661, 10.929], [6.93, 8.751, 2.777], [6.784, 8.851, 10.434], [1.701, 0.589, 6.008], [7.907, 2.274, 6.05], [4.333, 9.579, 2.002], [8.962, 6.883, 10.765], [10.59, 0.731, 0.128], [2.444, 2.58, 8.267], [0.312, 1.942, 2.419], [7.031, 4.581, 0.01], [0.596, 3.081, 4.691], [10.1, 4.64, 1.031], [2.332, 0.613, 3.126], [5.753, 6.291, 9.022], [10.248, 3.244, 9.723], [10.609, 10.211, 3.691], [4.106, 6.683, 6.629]]}}, "run_times": ["melt and quench on the learned potential PET-MAD-S 1.6 (with VASP's single points, to correct its pressure), 6 runs (98 to 103 atoms): 4,921 to 9,944 s each on 4 vCPUs (AMD EPYC, Intel Xeon).", "r²SCAN+rVV10 relaxation in VASP, 6 runs (98 to 103 atoms): 572 to 5,931 s each on 16 vCPUs (AMD EPYC, Intel Xeon).", "r²SCAN response to a field in VASP, 4 runs (98 to 103 atoms): 2,171 to 2,552 s each on 16 vCPUs (AMD EPYC, Intel Xeon).", "r²SCAN+rVV10 force constants in VASP, 4 runs (98 to 103 atoms): 1,109 to 1,394 s each on 16 vCPUs (AMD EPYC, Intel Xeon).", "r²SCAN+rVV10 elastic constants in VASP, 5 runs (98 to 103 atoms): 1,600 to 3,215 s each on 16 vCPUs (AMD EPYC, Intel Xeon).", "HSE06 levels in VASP, 4 runs (98 to 103 atoms): 255 to 431 s each on 16 vCPUs (AMD EPYC).", "r²SCAN optical spectrum in VASP, 4 runs (98 to 103 atoms): 577 to 1,321 s each on 16 vCPUs (AMD EPYC, Intel Xeon).", "r²SCAN+rVV10 elastic constants in VASP, with no result: 1,186 s on 16 vCPUs (Intel Xeon)."]}